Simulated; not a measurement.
{"formula": "RbSnBr2Cl", "space_group": "I4/mcm", "property": "spin–orbit splittings at the band edges", "method": {"name": "r²SCAN with spin–orbit coupling", "program": "dft", "known_error": "In our tests on 11 semiconductors with no atom heavier than tellurium, r²SCAN's split-off energies were typically 5% under the measured ones (in Carrier and Wei, arXiv:cond-mat/0403409), while its gaps are usually too narrow, and its spin splittings have had only one test against measurement (Sakano et al., arXiv:1205.3005)."}, "notes": ["The bands, and so the gap, were made self-consistent with spin–orbit coupling, with no atom moved.", "The crystal has an inversion, which with time reversal keeps every level twofold, so no band's spins are split.", "The remaining notes are on the crystal's structure and ground state.", "The gap of a halide in r²SCAN+rVV10 is typically 25 to 35% too narrow, by our tests.", "With spin–orbit coupling a gap in r²SCAN+rVV10 is usually too narrow, so it needn't be nearer the real one than the gap without."], "values": {"r²SCAN_gap_without_the_coupling_eV": 1.14, "r²SCAN_gap_with_the_coupling_eV": 0.8, "valence_top_at": "Γ", "conduction_bottom_at": "Γ", "valence_spin_splitting_meV": 0, "valence_spin_splitting_coefficient_α_eV_Å": 0, "conduction_split_off_energy_eV": 0.48, "conduction_spin_splitting_meV": 0, "conduction_spin_splitting_coefficient_α_eV_Å": 0}, "structure": {"cell": {"a": 8, "c": 11.123}, "sites": [["Rb", "4b", 0, 0.5, 0.25], ["Sn", "4c", 0, 0, 0], ["Br", "8h", 0.1866, 0.6866, 0], ["Cl", "4a", 0, 0, 0.25]], "relaxed_in": "r²SCAN+rVV10", "starting_structure": "a calculated one, made by putting other elements into a structure from the Materials Project or the Crystallography Open Database and relaxing it with the learned potential PET-OMat"}, "ground_state": {"method": "r²SCAN+rVV10", "program": "dft", "energy_above_hull_meV_per_atom": 57, "magnetic_order": "none"}, "notes_on_the_results": {"notes": ["Without the coupling, the conduction edge at Γ has three levels within 11 meV. With it, the second pair of levels there lies 472 meV higher than the first, and the third 486 meV higher. That fits one threefold level which the crystal field has split, with a split-off energy of 479 meV, though the levels' orbitals weren't examined.", "Without the coupling, the valence edge isn't a threefold level that lies clear of the other bands, so it gets no split-off energy."]}, "run_times": {"this_property": ["r²SCAN single point, 2 runs (10 atoms): 11 s (5×5×5 k-mesh) and 13 s (3×3×3 k-mesh) on 4 vCPUs (Intel Xeon).", "r²SCAN single point with band energies, 2 runs (10 atoms, 3×3×3 k-mesh): 8 s (bands at 9 k-points) and 13 s (bands at 29 k-points) on 4 vCPUs (Intel Xeon).", "r²SCAN+SOC single point with band energies (10 atoms, 3×3×3 k-mesh, with a search for the band edges over many further k-points): 16 s on 16 vCPUs (Intel Xeon).", "Together these used 7.3 vCPU-minutes."]}}